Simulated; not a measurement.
{"formula": "LiPbBiF8", "space_group": "I-4", "property": "relaxed structure and formation energy", "method": {"name": "r²SCAN", "program": "dft", "known_error": "On oxides and halides in our tests, it missed measured formation enthalpies by 0.07 eV per atom and volumes by 1% on average. Its competing phases and elements may have used any of our builds. Put on one zero, their energies agreed within 0.13 meV per atom in nine of ten, but about one magnetic run in fifty ended in another state."}, "notes": ["A learned potential took the relaxation's first steps, and DFT finished it. No distortion of lower symmetry was looked for, except any that an order of spins or orbitals brings, so the crystal may be unstable against one.", "The values with spin–orbit coupling rest on a further run, with no atom moved. All the others leave it out. In our tests on four compounds of Pb, formation energies lay 0.12 eV per atom below measured enthalpies on average without the coupling, and 0.03 below with it.", "The hull is built from a list of measured and predicted phases of these elements, in the same method. Most of those were relaxed by a learned potential and then loosely by DFT, which in a few left the potential's cell as it was.", "Without spin–orbit coupling, which lowers free atoms of Tl, Pb, Bi and Po, the cohesive energy is too high.", "A label such as F1 counts that element's sites, in the structure's order.", "The formation energy is relative to bcc Li, fcc Pb, rhombohedral Bi and F₂ molecules.", "Our list of phases has no other structure of this formula, so none was compared.", "The gap of a halide in r²SCAN is typically 25 to 35% too narrow, by our tests."], "structure": {"cell": {"a": 5.313, "c": 10.589}, "sites": [["Li", "2a", 0, 0, 0], ["Pb", "2c", 0, 0.5, 0.25], ["Bi", "2b", 0, 0, 0.5], ["F", "8g", 0.1453, 0.2882, 0.0781], ["F", "8g", 0.1856, 0.8053, 0.6788]], "relaxed_in": "r²SCAN", "before_relaxation": {"source": "a calculated one, made by putting other elements into a structure from the Materials Project or the Crystallography Open Database and relaxing it with the learned potential PET-OMat", "space_group": "I-4", "cell": {"a": 5.35, "c": 10.84}, "sites": [["Li", "2a", 0, 0, 0], ["Pb", "2c", 0, 0.5, 0.25], ["Bi", "2b", 0, 0, 0.5], ["F", "8g", 0.152, 0.2842, 0.0784], ["F", "8g", 0.1866, 0.8024, 0.6769]]}}, "values": {"formation_energy_eV_per_atom": -2.479, "energy_above_hull_meV_per_atom": 23, "cohesive_energy_eV_per_atom": 3.73, "band_gap_eV": 3.04, "gap_is_direct": true, "least_direct_gap_eV": 3.04, "density_g_per_cm3": 6.39, "volume_Å3_per_atom": 13.59, "magnetic_order": "none", "formation_energy_with_spin_orbit_eV_per_atom": -2.394, "band_gap_with_spin_orbit_eV": 3.01, "least_direct_gap_with_spin_orbit_eV": 3.01, "dimensions_of_bonding": 3, "is_polar": false, "nearest_neighbours_Å": {"Li–F": 1.9, "Pb–F": 2.1, "Bi–F": 2.35}, "neighbours": {"Li": "4 F at 1.90 Å [LiF₄, with angles of 101 and 129°]", "Pb": "8 F (4 at 2.10 and 4 at 2.28 Å) [PbF₈ triangular dodecahedron]", "Bi": "8 F (4 at 2.35 and 4 at 2.37 Å) [BiF₈ triangular dodecahedron]", "F1": "1 Li at 1.90 Å, 1 Pb at 2.28 Å and 1 Bi at 2.35 Å", "F2": "1 Pb at 2.10 Å and 1 Bi at 2.37 Å (Pb–F–Bi 114°)"}, "shortest_distances_of_other_pairs_Å": {"Li–Pb": 3.75, "Pb–Bi": 3.75, "Li–Bi": 3.76}, "lowest_mixture_of_other_formulas": [{"formula": "PbBiF7", "space_group": "P2_1", "share_of_atoms": 0.409, "formation_energy_eV_per_atom": -2.318, "structure_is_by_analogy": true}, {"formula": "Li2PbF6", "space_group": "P-31m", "share_of_atoms": 0.409, "formation_energy_eV_per_atom": -2.636, "structure_is_by_analogy": true}, {"formula": "BiF3", "space_group": "Pnma", "share_of_atoms": 0.182, "formation_energy_eV_per_atom": -2.612, "structure_is_from": "the Materials Project"}], "energy_above_that_mixture_meV_per_atom": 23}, "notes_on_the_results": {"notes": ["Through its 4 F, Li shares corners with 4 Pb and 4 Bi. Through its 8 F, Pb shares edges with 4 Bi, and corners with 4 Li. Through its 8 F, Bi shares edges with 4 Pb, and corners with 4 Li.", "No moments survive from a start with parallel spins.", "The band gap is direct, at the zone-boundary point k = (0, 0, 1). Here k is in the reciprocal axes of the conventional cell."]}, "run_times": {"relaxation_and_ground_state": ["The learned potential PET-MAD, first guess at the structure, which DFT may not use (11 atoms): 9 s on 4 vCPUs (Intel Xeon).", "r²SCAN single point, 3 runs (11 atoms): from 6 s (36 k-points) to 22 s (245 k-points) on 4 vCPUs (Intel Xeon), summing to 48 s.", "r²SCAN relaxation (11 atoms, 75 k-points, 6 steps): 14 s on 4 vCPUs (Intel Xeon).", "r²SCAN single point with band energies, 2 runs (11 atoms, 75 k-points): 7 s (bands at 3 k-points) and 29 s (bands at 82 k-points) on 4 vCPUs (Intel Xeon).", "r²SCAN+SOC single point with band energies (11 atoms, 36 k-points, bands at 7 k-points): 17 s on 4 vCPUs (Intel Xeon).", "Together these used 8.3 vCPU-minutes."]}}